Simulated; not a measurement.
{"formula": "KNiF3", "space_group": "Pm-3m", "property": "surface energy and band edges", "of": {"face": "(1 1 0)", "termination": "half a plane of F, with KNiF at 1.42 Å beneath it as cut"}, "method": {"name": "r²SCAN+U (U = 2.4 eV on Ni) on a slab, with HSE06 for the band edges that are marked so", "program": "dft", "known_error": "Magnets with a gap are untested, and on ten faces of other crystals ionisation energies were on average 0.8 eV too low in r²SCAN and 0.4 eV off in HSE06, and up to 1.7 and 1.1 too low. No slab in those tests had a U."}, "notes": ["The slab was started in the crystal's magnetic order, and no other was tried at the face.", "The band edges are the crystal's own, and leave out the face's states in the gap.", "The moments are sizes, for each element's outermost atoms, however deep those lie. Each is within a sphere whose radius is about 0.4 of its atom's shortest bond, so a change in that bond at the face changes the value by that alone.", "The cut leaves half of one plane on each side, and a face that ends in a whole plane can have very different values.", "The cut breaks 26.3 K–F (2.84 Å) and 8.8 Ni–F (2.01 Å) bonds per nm², for the two new faces together.", "With a U, the d or f electrons at a face may have several states, and no other was sought.", "The slab is bare and stoichiometric. A learned potential (PET-OMat) chose its cut and starting positions, from which r²SCAN+U relaxed it, with its middle held. A reconstruction may have been missed.", "The remaining notes are on the crystal's structure and ground state.", "In our tests on five chlorides and bromides, the gap in r²SCAN with a U was up to 1.5 eV too narrow. We have tested no fluoride, whose gap may be several eV too narrow.", "r²SCAN+U can choose the wrong magnetic order, or give one to a crystal that really has none."], "caution": "Some of these results are doubtful; see the notes after them.", "structure": {"cell": {"a": 4.016}, "sites": [["K", "1a", 0, 0, 0], ["Ni", "1b", 0.5, 0.5, 0.5], ["F", "3c", 0, 0.5, 0.5]], "relaxed_in": "r²SCAN+U (U = 2.4 eV on Ni)", "starting_structure": "a measured one from the Crystallography Open Database", "slab": {"atoms": 60, "thickness_A": 17.0, "surface_cell": {"a": 5.68, "b": 8.03, "gamma": 90.0}}}, "values": {"surface_energy_J_per_m2": 0.82, "ionisation_energy_eV": 8.21, "electron_affinity_eV": 3.1, "ionisation_energy_hse06_eV": 8.77, "electron_affinity_hse06_eV": 2.56, "gap_at_face_eV": 4.33, "filled_surface_states_above_valence_top_eV": 0.42, "empty_surface_states_below_conduction_bottom_eV": 0.36, "tensile_surface_stress_averaged_over_directions_N_per_m": 0.2, "outer_atoms_move_out_from_slab_middle_A": {"F": -0.26}, "moment_within_spheres_of_topmost_atoms_μB": {"Ni": 1.68}, "their_moment_within_spheres_in_the_crystal_μB": {"Ni": 1.74}}, "ground_state": {"method": "r²SCAN+U", "program": "dft", "energy_above_hull_meV_per_atom": 0, "magnetic_order": "antiferromagnetic"}, "notes_on_the_results": {"notes": ["The surface stress isn't converged with thickness: a thinner slab gives 0.0 N/m.", "The crystal itself has a stress across the face that comes to 0.5 N/m, so the surface stress may be off by about as much.", "The remaining notes are on the crystal's structure and ground state.", "Learned potentials relaxed some other structures of this formula and put them higher, and DFT didn't calculate them, so one may still be lower."]}, "run_times": {"this_property": ["The learned potential PET-OMat, first guess at the structure, which DFT may not use (10 atoms): 7 s on 4 vCPUs (AMD EPYC).", "The learned potential PET-OMat, screening and relaxations of candidate slabs, 3 runs (at most 96 atoms): from 55 s (1 face) to 3.2 min (7 faces) on 16 vCPUs (AMD EPYC), summing to 5.9 min.", "r²SCAN+U single point, 12 runs (spin-polarised, cell with vacuum): from 22 s (50 atoms, 16 k-points) to 1.9 min (90 atoms, 9 k-points) on 16 vCPUs (AMD EPYC), summing to 11 min.", "r²SCAN+U single point (30 atoms, 9 k-points, spin-polarised, cell with vacuum): 21 s on 4 vCPUs (AMD EPYC).", "r²SCAN+U single point, 4 runs (spin-polarised): from 6 s (10 atoms, 96 k-points) to 31 s (10 atoms, 126 k-points) on 4 vCPUs, summing to 75 s.", "r²SCAN+U relaxation in a fixed cell (30 atoms, 9 k-points, spin-polarised, cell with vacuum, 4 steps): 4 s on one H100 GPU.", "r²SCAN+U relaxation in a fixed cell, 7 runs (spin-polarised, cell with vacuum): from 24 s (50 atoms, 9 k-points, 5 steps) to 2.0 min (90 atoms, 4 k-points, 5 steps) on 16 vCPUs (AMD EPYC), summing to 7.3 min.", "r²SCAN+U single point with band energies, 4 runs (spin-polarised, cell with vacuum): from 50 s (50 atoms, 16 k-points, bands at 17 k-points) to 3.9 min (90 atoms, 9 k-points, bands at 15 k-points) on 16 vCPUs (AMD EPYC), summing to 9.2 min.", "r²SCAN+U single point with band energies (10 atoms, 4×4×4 k-mesh, bands at 1 k-point, spin-polarised): 6 s on 4 vCPUs (AMD EPYC).", "HSE06 single point (10 atoms, 4×4×4 k-mesh, spin-polarised): 9 s on 16 vCPUs (Intel Xeon).", "HSE06 single point, 4 runs (spin-polarised, cell with vacuum): from 81 s (30 atoms, 9 k-points) to 3.5 min (60 atoms, 4 k-points) on 16 vCPUs (AMD EPYC), summing to 11 min.", "Together these used 12 vCPU-hours and 4 s of an H100.", "These runs were for 4 cuts of its faces together."]}}